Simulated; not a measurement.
{"formula": "V3Mo2Al", "space_group": "P4/mmm", "property": "plasma frequency and Fermi velocity", "method": {"name": "r²SCAN", "program": "The DFT code and BoltzTraP2 26.3.1", "known_error": "In our tests on 28 metals, its plasma frequencies missed the measured ones by 13% in the median and were mostly too high, most of all in the magnets Fe and FeSn, at 1.7 and 2.6 times the measured."}, "notes": ["BoltzTraP2 interpolated the bands from 216 irreducible k-points. The sums over the Fermi surface are at 300 K, without spin–orbit coupling. The plasma frequency is Drude's, unscreened. All electrons are taken to have one mean free path λ, which isn't calculated. Correlations that make electrons heavier are left out.", "These are the figures of the magnetic order that is given, and can change much with that order.", "The remaining notes are on the crystal's structure and ground state.", "r²SCAN can give a metal moments that are too large, or that the real one lacks, and can choose the wrong order."], "structure": {"cell": {"a": 3.114, "c": 8.956}, "sites": [["V", "1a", 0, 0, 0], ["V", "2g", 0, 0, 0.3263], ["Mo", "2h", 0.5, 0.5, 0.1716], ["Al", "1d", 0.5, 0.5, 0.5]], "relaxed_in": "r²SCAN", "starting_structure": "a calculated one from the Alexandria database"}, "values": {"plasma_frequency_eV": 2.73, "rms_fermi_velocity_1e5_m_per_s": 2.46, "resistivity_times_mean_free_path_1e-16_ohm_m2": 19.3, "lowest_plasma_frequency_eV": 2.2, "highest_plasma_frequency_eV": 2.96, "resistivity_times_mean_free_path_along_best_axis_1e-16_ohm_m2": 16.2, "resistivity_times_mean_free_path_along_worst_axis_1e-16_ohm_m2": 31.0}, "ground_state": {"method": "r²SCAN", "program": "dft", "energy_above_hull_meV_per_atom": 43, "magnetic_order": "antiferromagnetic"}, "notes_on_the_results": {"notes": ["The plasma frequency is 2.96 eV in the ab plane and 2.20 along c, with a root mean square of 2.73. On their own k-mesh, these sums have 0.68 states per eV and atom at the Fermi level.", "The resistivity times λ is 16.2 × 10⁻¹⁶ Ω m² in the ab plane and 31.0 along c, with a harmonic mean of 19.3."]}, "run_times": {"this_property": ["r²SCAN single point with band energies (6 atoms, 968 k-points, bands at 98 k-points, spin-polarised): 36 s on 4 vCPUs (AMD EPYC).", "r²SCAN single point with band energies, 2 runs (6 atoms, 968 k-points, spin-polarised): 16 s (bands at 216 k-points) and 17 s (bands at 320 k-points) on 16 vCPUs (AMD EPYC).", "BoltzTraP2, band interpolation and Boltzmann transport, 2 runs (6 atoms): 10 s (14 bands, 98 irreducible k-points) and 10 s (16 bands, 216 irreducible k-points) on 4 vCPUs (AMD EPYC).", "Together these used 13 vCPU-minutes."]}}